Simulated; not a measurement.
{"formula": "Ag6AuIn2", "space_group": "C2/m", "property": "Mössbauer parameters", "of": {"nucleus": "197Au"}, "method": {"name": "r²SCAN", "program": "dft", "known_error": "Those of linear gold(I) were 11 to 38% too small, and those of square-planar gold(III) up to 1.9 mm/s off, most of all where the measured one is near zero."}, "notes": ["Spin–orbit coupling is left out, which can move the gradients at and beside Au and In. In our tests it moved some heavy elements' by next to nothing, and Bi's in Bi₂Se₃ by over half."], "values": {"sites": {"Au": {"isomer_shift_mm_per_s": null, "quadrupole_splitting_mm_per_s": -0.85, "Vzz_1e21_V_per_m2": -7.99, "asymmetry": 0.19, "Vzz_axis": "at 84° to its shortest bond (to In)"}}}, "structure": {"cell": {"a": 9.51, "b": 4.166, "c": 8.878, "beta": 111}, "sites": [["Ag", "4i", 0.0073, 0, 0.6659], ["Ag", "4i", 0.3297, 0, 0.112], ["Ag", "4i", 0.3352, 0, 0.4492], ["Au", "2a", 0, 0, 0], ["In", "4i", 0.3385, 0, 0.778]], "relaxed_in": "r²SCAN", "starting_structure": "a calculated one from the Alexandria database"}, "ground_state": {"method": "r²SCAN", "program": "dft", "energy_above_hull_meV_per_atom": 26, "magnetic_order": "none"}, "notes_on_the_results": {"notes": ["The parameters are for atoms at rest. Velocities are for the γ ray of 77.3 keV. The splitting has the sign of eQVzz, for the ground level's tabulated quadrupole moment Q of +547 mb (Stone, IAEA, INDC(NDS)-0833, 2021).", "At Au the isomer shift comes out as +1.89 mm/s.", "By Löwdin's projections in the DFT code, Au's d orbitals hold 9.72 electrons, and dxy + dx²−y² − (dxz + dyz)/2 − dz² is −0.06, with z along the axis of Vzz. These counts move charge from anions to cations, so they compare only between sites with like neighbours, and to about 0.03 electron. A positive imbalance makes Vzz more positive, but uneven p orbitals, which aren't counted, often outweigh it.", "The isomer shift is against a source in Pt, from the density at the nucleus by a straight line that is fitted to the measured shifts of 12 sites. It misses those by nearly a fifth of their range, so the shift isn't given as a value."]}, "run_times": {"this_property": ["r²SCAN single point with electric field gradients (9 atoms, 2,560 k-points): 57 s on 16 vCPUs (Intel Xeon).", "r²SCAN single point with electric field gradients on a coarser k-mesh as a check (9 atoms, 1,152 k-points): 3.1 min on 4 vCPUs (Intel Xeon).", "r²SCAN single point (9 atoms, 576 k-points): 17 s on 16 vCPUs (AMD EPYC).", "Together these used 32 vCPU-minutes."]}}